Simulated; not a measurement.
{"formula": "GaTeF", "space_group": "Pm", "property": "relaxed structure and formation energy", "method": {"name": "r²SCAN+rVV10", "program": "dft", "known_error": "On layered crystals in our tests, it missed measured formation enthalpies by 0.08 eV per atom and volumes by 1.9% on average; but in 131 F-rich crystals, r²SCAN+rVV10, mostly without a U, made every volume smaller than the measured one, by 6% on average. Its competing phases and elements may have used any of our builds. Put on one zero, their energies agreed within 0.13 meV per atom in nine of ten, but about one magnetic run in fifty ended in another state."}, "notes": ["The values with spin–orbit coupling rest on a further run, with no atom moved. All the others leave it out.", "The hull is built from a list of measured and predicted phases of these elements, in the same method. Most of those were relaxed by a learned potential and then loosely by DFT, which in a few left the potential's cell as it was.", "A label such as Ga1 counts that element's sites, in the structure's order.", "The formation energy is relative to α-Ga, trigonal Te and F₂ molecules.", "Our list of phases has no other structure of this formula, so none was compared.", "The gap in r²SCAN+rVV10 is typically 20 to 30% too narrow, by our tests.", "With spin–orbit coupling a gap in r²SCAN+rVV10 is usually too narrow, so it needn't be nearer the real one than the gap without."], "caution": "Some of these results are doubtful; see the notes after them.", "structure": {"cell": {"a": 5.238, "b": 4.129, "c": 6.545, "beta": 105.33}, "sites": [["Ga", "1a", 0, 0, 0], ["Ga", "1b", 0.1374, 0.5, 0.5249], ["Te", "1a", 0.8468, 0, 0.3501], ["Te", "1b", 0.2873, 0.5, 0.9383], ["F", "1a", 0.6996, 0, 0.7894], ["F", "1b", 0.4294, 0.5, 0.433]], "relaxed_in": "r²SCAN+rVV10", "before_relaxation": {"source": "a calculated one from the Alexandria database", "space_group": "Pm", "cell": {"a": 5.712, "b": 4.151, "c": 6.566, "beta": 91.13}, "sites": [["Ga", "1a", 0, 0, 0], ["Ga", "1b", 0.1103, 0.5, 0.5015], ["Te", "1a", 0.847, 0, 0.3791], ["Te", "1b", 0.263, 0.5, 0.8859], ["F", "1a", 0.735, 0, 0.84], ["F", "1b", 0.3747, 0.5, 0.35]]}}, "values": {"formation_energy_eV_per_atom": -1.409, "energy_above_hull_meV_per_atom": 112, "cohesive_energy_eV_per_atom": 3.55, "band_gap_eV": 2.42, "gap_is_direct": false, "least_direct_gap_eV": 2.45, "density_g_per_cm3": 5.26, "volume_Å3_per_atom": 22.75, "magnetic_order": "none", "formation_energy_with_spin_orbit_eV_per_atom": -1.403, "band_gap_with_spin_orbit_eV": 2.18, "least_direct_gap_with_spin_orbit_eV": 2.23, "dimensions_of_bonding": 2, "is_polar": true, "nearest_neighbours_Å": {"Ga–F": 1.79, "Ga–Te": 2.61}, "neighbours": {"Ga1": "1 F at 1.80 Å and 3 Te (1 at 2.62 and 2 at 2.65 Å) [GaFTe₃ tetrahedron, angles 102 to 117°]", "Ga2": "1 F at 1.79 Å and 3 Te (1 at 2.61 and 2 at 2.64 Å) [GaFTe₃ tetrahedron, angles 103 to 115°]", "Te1": "3 Ga (1 at 2.62 and 2 at 2.64 Å)", "Te2": "3 Ga (1 at 2.61 and 2 at 2.65 Å)", "F1": "1 Ga at 1.80 Å", "F2": "1 Ga at 1.79 Å"}, "shortest_distances_of_other_pairs_Å": {"Ga–Ga": 3.91}, "lowest_mixture_of_other_formulas": [{"formula": "Ga2Te3", "space_group": "Cc", "share_of_atoms": 0.556, "formation_energy_eV_per_atom": -0.382, "structure_is_from": "the Materials Project"}, {"formula": "GaF3", "space_group": "R-3c", "share_of_atoms": 0.444, "formation_energy_eV_per_atom": -2.944, "structure_is_from": "the Materials Project"}], "energy_above_that_mixture_meV_per_atom": 112}, "notes_on_the_results": {"notes": ["DFT reaches this structure both by itself and after a learned potential has taken the relaxation's first steps. No distortion of lower symmetry was looked for, except any that an order of spins or orbitals brings, so the crystal may be unstable against one.", "The crystal's relaxation moved far from the starting structure.", "Through its 3 Te and 1 F, each Ga shares corners with 6 Ga (Ga–Te–Ga 96 to 103°).", "The strongest bonds, judged by their lengths, form layers, and the shortest contact between those is F–F at 3.16 Å.", "No moments survive from a start with parallel spins.", "The band gap is indirect, from Γ to a point near k = (0.12, 0, 0.01). At their nearest, the two edges' k-points lie 0.15 Å⁻¹ apart. The least direct gap lies at a point near k = (0.07, 0, 0.01). Here k is in the reciprocal axes of the conventional cell."]}, "run_times": {"relaxation_and_ground_state": ["The learned potential PET-MAD, first guess at the structure, which DFT may not use (6 atoms): 17 s on 4 vCPUs (AMD EPYC).", "r²SCAN+rVV10 single point, 3 runs (6 atoms): from 6 s (48 k-points) to 17 s (60 k-points, spin-polarised) on 4 vCPUs (AMD EPYC), summing to 38 s.", "r²SCAN+rVV10 relaxation, 4 runs (6 atoms): from 10 s (48 k-points, 4 steps) to 23 s (48 k-points, 11 steps) on 4 vCPUs (AMD EPYC), summing to 75 s.", "r²SCAN+rVV10 relaxation (6 atoms, 280 k-points, 8 steps): 34 s on 16 vCPUs (AMD EPYC).", "r²SCAN+rVV10 single point with band energies, 4 runs (6 atoms, 72 k-points): from 8 s (bands at 10 k-points) to 19 s (bands at 134 k-points) on 4 vCPUs (AMD EPYC), summing to 48 s.", "r²SCAN+rVV10+SOC single point with band energies, 2 runs (6 atoms, 48 k-points): 11 s (with a search for the band edges over many further k-points) and 13 s (bands at 16 k-points) on 16 vCPUs (AMD EPYC).", "Together these used 27 vCPU-minutes."]}}